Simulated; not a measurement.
{"formula": "HgAl2Po4", "space_group": "I-4", "property": "spin–orbit splittings at the band edges", "method": {"name": "r²SCAN with spin–orbit coupling", "program": "dft", "known_error": "In our tests on 11 semiconductors with no atom heavier than tellurium, r²SCAN's split-off energies were typically 5% under the measured ones (in Carrier and Wei, arXiv:cond-mat/0403409), while its gaps are usually too narrow, and its spin splittings have had only one test against measurement (Sakano et al., arXiv:1205.3005)."}, "notes": ["The bands, and so the gap, were made self-consistent with spin–orbit coupling, with no atom moved.", "The remaining notes are on the crystal's structure and ground state.", "Nearly all the compounds of Po from which the hull is built are copies of like elements' compounds, so a missing competing phase is likelier than usual.", "Without spin–orbit coupling, the gap in r²SCAN+rVV10 of a compound of Pb, Bi or Po can be far wider than the real one, as it is in PbTe and Bi₂Te₃.", "With spin–orbit coupling a gap in r²SCAN+rVV10 is usually too narrow, so it needn't be nearer the real one than the gap without."], "structure": {"cell": {"a": 6.339, "c": 12.167}, "sites": [["Hg", "2a", 0, 0, 0], ["Al", "2b", 0, 0, 0.5], ["Al", "2c", 0, 0.5, 0.25], ["Po", "8g", 0.2193, 0.254, 0.6409]], "relaxed_in": "r²SCAN+rVV10", "starting_structure": "a guess, made by putting other elements into another crystal's structure, with its cell estimated from like compounds, by learned potentials and a fit to DFT's volumes"}, "values": {"r²SCAN_gap_without_the_coupling_eV": 0.66, "r²SCAN_gap_with_the_coupling_eV": 0.0}, "ground_state": {"method": "r²SCAN+rVV10", "program": "dft", "energy_above_hull_meV_per_atom": 0, "magnetic_order": "none"}, "notes_on_the_results": {"notes": ["With the coupling any gap is under 0.05 eV in this functional, so there are no band edges to tell of."]}, "run_times": {"this_property": ["r²SCAN single point, 2 runs (7 atoms): 10 s (36 k-points) and 25 s (144 k-points) on 4 vCPUs (Intel Xeon).", "r²SCAN single point with band energies, 2 runs (7 atoms, 5×5×5 k-mesh): 21 s (bands at 3 k-points) and 54 s (bands at 80 k-points) on 4 vCPUs (Intel Xeon).", "r²SCAN+SOC single point with band energies (7 atoms, 75 k-points, with a search for the band edges over many further k-points): 5.7 min on 16 vCPUs (Intel Xeon).", "Together these used 98 vCPU-minutes."]}}